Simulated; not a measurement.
{"formula": "BaAg2SnTeSe3", "space_group": "P1", "property": "band gap", "method": {"name": "HSE06, without phonons or spin–orbit coupling, but for the values that name the coupling", "program": "dft", "known_error": "In our tests on 80 compounds of Cu or Ag, HSE06 missed the measured gap by 0.35 eV on average, and was usually too narrow."}, "notes": ["The change that spin–orbit coupling makes to the gap is from HSE06 made self-consistent with it.", "Coordinates of k are in the reciprocal axes of the conventional cell."], "structure": {"cell": {"a": 6.677, "b": 6.653, "c": 6.817, "alpha": 114.74, "beta": 111.59, "gamma": 101.14}, "sites": [["Ag", "1a", 0, 0, 0], ["Ag", "1a", 0.3322, 0.3687, -0.0003], ["Ba", "1a", 0.6723, 0.1804, 0.4763], ["Sn", "1a", 0.1966, 0.7089, 0.5165], ["Te", "1a", 0.8056, 0.3228, 0.0826], ["Se", "1a", 0.1681, 0.0848, 0.5194], ["Se", "1a", 0.2069, 0.7188, 0.8975], ["Se", "1a", 0.554, 0.6612, 0.4856]], "relaxed_in": "r²SCAN+rVV10", "starting_structure": "a calculated one from the Open Quantum Materials Database"}, "values": {"band_gap_eV": 0.86, "gap_type": "direct", "valence_top_at": "zone-boundary point k = (0.5, 0.5, −0.5)", "conduction_bottom_at": "zone-boundary point k = (0.5, 0.5, −0.5)", "least_direct_gap_eV": 0.86, "band_gap_with_spin_orbit_eV": 0.87, "least_direct_gap_with_spin_orbit_eV": 0.87}, "ground_state": {"method": "r²SCAN+rVV10", "program": "dft", "energy_above_hull_meV_per_atom": 27, "band_gap_eV": 0.38, "band_gap_with_spin_orbit_eV": 0.4, "magnetic_order": "none"}, "notes_on_the_results": {"notes": ["The coupling changes the ground state's gap by at most a third, and on average narrows its direct gaps by under a third of the least one, so the bands are taken not to be inverted by it."]}, "run_times": {"this_property": ["HSE06 single point with band energies, 3 runs (8 atoms): from 18 s (3×3×3 k-mesh, bands at 3 k-points) to 41 s (4×4×4 k-mesh, bands at 2 k-points) on 16 vCPUs (AMD EPYC), summing to 91 s.", "HSE06 single point, 3 runs (8 atoms): from 14 s (3×3×3 k-mesh) to 27 s (4×4×4 k-mesh) on 16 vCPUs, summing to 62 s.", "HSE06+SOC single point with band energies (8 atoms, 48 k-points, bands at 1 k-point): 94 s on 32 vCPUs (AMD EPYC).", "Together these used 91 vCPU-minutes."]}}